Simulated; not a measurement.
{"formula": "C14H14N2O3", "space_group": "P-1", "property": "band gap", "method": {"name": "HSE06, without phonons or spin–orbit coupling, but for the values that name the coupling", "program": "dft", "known_error": ""}, "notes": ["HSE06's band edges were sought on its k-mesh, at points where the ground state's bands lie at or near their edges, and where its own levels pointed to a narrower gap. So a place that symmetry doesn't fix is usually taken from those bands, and is only rough.", "Coordinates of k are in the reciprocal axes of the conventional cell."], "structure": {"cell": {"a": 6.948, "b": 7.369, "c": 12.016, "alpha": 85.42, "beta": 82.29, "gamma": 68.67}, "sites": [["C", "2i", 0.139, 0.1561, 0.0147], ["C", "2i", 0.199, 0.988, 0.1965], ["C", "2i", 0.2185, 0.3222, 0.1597], ["C", "2i", 0.2248, 0.5369, 0.4472], ["C", "2i", 0.2343, 0.9891, 0.3135], ["C", "2i", 0.2352, 0.8377, 0.3855], ["C", "2i", 0.2519, 0.6347, 0.5434], ["C", "2i", 0.2597, 0.8167, 0.5056], ["C", "2i", 0.2675, 0.5713, 0.6543], ["C", "2i", 0.2743, 0.2347, 0.9303], ["C", "2i", 0.2852, 0.9406, 0.5788], ["C", "2i", 0.2912, 0.6955, 0.7286], ["C", "2i", 0.3008, 0.8767, 0.6907], ["C", "2i", 0.3558, 0.3882, 0.069], ["H", "2i", -0.0238, 0.2525, 0.0149], ["H", "2i", 0.0632, 0.4363, 0.1693], ["H", "2i", 0.1535, 0.0114, 0.9921], ["H", "2i", 0.1912, 0.6551, 0.2774], ["H", "2i", 0.2111, 0.2623, 0.8496], ["H", "2i", 0.249, 0.1138, 0.3479], ["H", "2i", 0.2623, 0.429, 0.6815], ["H", "2i", 0.2834, 0.3011, 0.2393], ["H", "2i", 0.2902, 0.0826, 0.5505], ["H", "2i", 0.3017, 0.6497, 0.8163], ["H", "2i", 0.3196, 0.9705, 0.7503], ["H", "2i", 0.3599, 0.5281, 0.0895], ["H", "2i", 0.4341, 0.1285, 0.9194], ["H", "2i", 0.5151, 0.2795, 0.0618], ["O", "2i", 0.1697, 0.8481, 0.1586], ["O", "2i", 0.2174, 0.3746, 0.4432], ["O", "2i", 0.278, 0.4144, 0.9631], ["N", "2i", 0.2008, 0.1435, 0.1271], ["N", "2i", 0.2114, 0.6694, 0.3579]], "relaxed_in": "r²SCAN+rVV10", "starting_structure": "a measured one from the Crystallography Open Database"}, "values": {"band_gap_eV": 3.21, "gap_type": "indirect", "valence_top_at": "zone-boundary point k = (0, 0, 0.5)", "conduction_bottom_at": "zone-boundary point k = (0, 0.5, 0.5)", "least_direct_gap_eV": 3.25, "least_direct_gap_at": "near k = (0.27, 0.28, −0.24)", "band_gap_with_spin_orbit_eV": 3.21}, "ground_state": {"method": "r²SCAN+rVV10", "program": "dft", "energy_above_hull_meV_per_atom": 192, "band_gap_eV": 2.41, "magnetic_order": "none"}, "notes_on_the_results": {"notes": ["Spin–orbit coupling doesn't change the gap in r²SCAN on this structure, and so is taken not to change HSE06's.", "The remaining notes are on the crystal's structure and ground state.", "Its volume ends 9% smaller than in the measured structure from which it began. The calculation leaves out thermal and zero-point expansion."]}, "run_times": {"this_property": ["HSE06 single point with band energies (66 atoms, 18 k-points, bands at 8 k-points): 49 s on 32 vCPUs (Intel Xeon).", "r²SCAN single point, 2 runs (66 atoms): 12 s (18 k-points) and 18 s (80 k-points) on 16 vCPUs.", "r²SCAN single point with band energies, 3 runs (66 atoms, 18 k-points): from 16 s (bands at 45 k-points) to 38 s (bands at 88 k-points) on 16 vCPUs (Intel Xeon), summing to 87 s.", "r²SCAN+SOC single point with band energies (66 atoms, 18 k-points, with a search for the band edges over many further k-points): 30 s on 16 vCPUs (Intel Xeon).", "Together these used 65 vCPU-minutes.", "Of these, the runs added for a study of the band edges with spin–orbit coupling (methods run: r²SCAN, r²SCAN+SOC) used 39 vCPU-minutes.", "A calculation may also rest on runs that weren't added for it."]}}